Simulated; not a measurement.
{"series": "Responses to fields and strains: Al0.75Sc0.25N with 4 X on cation sites, in a cell of 48 formula units, as a film at +3% strain", "what_changes": "the element X", "about": "These values are gathered from the members' own records, and the series may have further members that aren't given here. A pair of members is compared in the methods that have both. The methods disagree on it if two put it in opposite orders, each by more than any stated margin, and it's otherwise too close to tell if one is within that margin. Signs are counted likewise. A percentage is null where the mean size is within the margin. Agreement between methods doesn't show that they're right.", "quantities": [{"quantity": "the wurtzite phase's static permittivity along c", "methods_and_checks": ["DFT, for one domain at 0 K, from structures that the learned potential PET-MAD proposed. Each functional has its own relaxations. Against measurements, the static permittivity of stress-free cells in r²SCAN+rVV10 had errors of −35 to +15% (9 values) in AlN and its alloys."], "members": [{"member": "B", "r²SCAN+rVV10": 14.22, "r²SCAN": 14.17, "PBEsol": 15.64, "LDA": 15.5}, {"member": "Y", "r²SCAN+rVV10": 15.81, "r²SCAN": 15.81, "PBEsol": 17.52, "LDA": 17.27}, {"member": "La", "r²SCAN+rVV10": 17.1, "r²SCAN": 17.09, "PBEsol": 18.91, "LDA": 18.78}, {"member": "Ga", "r²SCAN+rVV10": 14.16, "r²SCAN": 14.12, "PBEsol": 15.47, "LDA": 15.24}], "agreement": {"margin": 0.05, "all methods": {"on_each_member's_sign": {"agree": 4, "disagree": 0}, "on_each_pair's_order": {"agree": 5, "disagree": 0, "too_close_to_tell": 1}}, "r²SCAN against r²SCAN+rVV10": {"on_each_member's_sign": {"agree": 4, "disagree": 0}, "on_each_pair's_order": {"agree": 5, "disagree": 0, "too_close_to_tell": 1}, "mean_difference": -0.025, "mean_absolute_difference_as_percent_of_the_mean_size": 0.2, "mean_absolute_difference_in_changes_between_members_as_percent_of_their_mean_size": 1.7}, "PBEsol against r²SCAN+rVV10": {"on_each_member's_sign": {"agree": 4, "disagree": 0}, "on_each_pair's_order": {"agree": 6, "disagree": 0}, "mean_difference": 1.56, "mean_absolute_difference_as_percent_of_the_mean_size": 10.2, "mean_absolute_difference_in_changes_between_members_as_percent_of_their_mean_size": 17.2}, "LDA against r²SCAN+rVV10": {"on_each_member's_sign": {"agree": 4, "disagree": 0}, "on_each_pair's_order": {"agree": 6, "disagree": 0}, "mean_difference": 1.37, "mean_absolute_difference_as_percent_of_the_mean_size": 9.0, "mean_absolute_difference_in_changes_between_members_as_percent_of_their_mean_size": 19.0}}}, {"quantity": "the wurtzite phase's e33, in C/m²", "methods_and_checks": ["DFT, for one domain at 0 K, from structures that the learned potential PET-MAD proposed. Each functional has its own relaxations. Against measurements, the constants e of stress-free cells in r²SCAN+rVV10 had errors of −13 to +24% (14 values) in AlN and its alloys."], "members": [{"member": "B", "r²SCAN+rVV10": 3.17, "r²SCAN": 3.06, "PBEsol": 3.45, "LDA": 3.62}, {"member": "Y", "r²SCAN+rVV10": 3.23, "r²SCAN": 3.13, "PBEsol": 3.58, "LDA": 3.73}, {"member": "La", "r²SCAN+rVV10": 3.12, "r²SCAN": 3.03, "PBEsol": 3.42, "LDA": 3.57}, {"member": "Ga", "r²SCAN+rVV10": 3.05, "r²SCAN": 2.95, "PBEsol": 3.29, "LDA": 3.43}], "agreement": {"margin": 0.015, "all methods": {"on_each_member's_sign": {"agree": 4, "disagree": 0}, "on_each_pair's_order": {"agree": 6, "disagree": 0}}, "r²SCAN against r²SCAN+rVV10": {"on_each_member's_sign": {"agree": 4, "disagree": 0}, "on_each_pair's_order": {"agree": 6, "disagree": 0}, "mean_difference": -0.1, "mean_absolute_difference_as_percent_of_the_mean_size": 3.2, "mean_absolute_difference_in_changes_between_members_as_percent_of_their_mean_size": 10.2}, "PBEsol against r²SCAN+rVV10": {"on_each_member's_sign": {"agree": 4, "disagree": 0}, "on_each_pair's_order": {"agree": 6, "disagree": 0}, "mean_difference": 0.293, "mean_absolute_difference_as_percent_of_the_mean_size": 9.3, "mean_absolute_difference_in_changes_between_members_as_percent_of_their_mean_size": 59.3}, "LDA against r²SCAN+rVV10": {"on_each_member's_sign": {"agree": 4, "disagree": 0}, "on_each_pair's_order": {"agree": 6, "disagree": 0}, "mean_difference": 0.445, "mean_absolute_difference_as_percent_of_the_mean_size": 14.2, "mean_absolute_difference_in_changes_between_members_as_percent_of_their_mean_size": 61.0}}}, {"quantity": "the wurtzite phase's d33 with its plane clamped, in pm/V", "methods_and_checks": ["DFT, for one domain at 0 K, from structures that the learned potential PET-MAD proposed. Each functional has its own relaxations. Against measurements, the constants d of stress-free cells in r²SCAN+rVV10 had errors of −22 to +28% (9 values) in AlN and its alloys."], "members": [{"member": "B", "r²SCAN+rVV10": 17.9, "r²SCAN": 16.95, "PBEsol": 23.02, "LDA": 23.87}, {"member": "Y", "r²SCAN+rVV10": 19.21, "r²SCAN": 18.32, "PBEsol": 25.61, "LDA": 26.17}, {"member": "La", "r²SCAN+rVV10": 17.59, "r²SCAN": 16.92, "PBEsol": 22.27, "LDA": 22.42}, {"member": "Ga", "r²SCAN+rVV10": 16.51, "r²SCAN": 15.7, "PBEsol": 20.72, "LDA": 21.03}], "agreement": {"margin": 0.05, "all methods": {"on_each_member's_sign": {"agree": 4, "disagree": 0}, "on_each_pair's_order": {"agree": 5, "disagree": 0, "too_close_to_tell": 1}}, "r²SCAN against r²SCAN+rVV10": {"on_each_member's_sign": {"agree": 4, "disagree": 0}, "on_each_pair's_order": {"agree": 5, "disagree": 0, "too_close_to_tell": 1}, "mean_difference": -0.83, "mean_absolute_difference_as_percent_of_the_mean_size": 4.7, "mean_absolute_difference_in_changes_between_members_as_percent_of_their_mean_size": 10.9}, "PBEsol against r²SCAN+rVV10": {"on_each_member's_sign": {"agree": 4, "disagree": 0}, "on_each_pair's_order": {"agree": 6, "disagree": 0}, "mean_difference": 5.1, "mean_absolute_difference_as_percent_of_the_mean_size": 28.7, "mean_absolute_difference_in_changes_between_members_as_percent_of_their_mean_size": 83.4}, "LDA against r²SCAN+rVV10": {"on_each_member's_sign": {"agree": 4, "disagree": 0}, "on_each_pair's_order": {"agree": 6, "disagree": 0}, "mean_difference": 5.57, "mean_absolute_difference_as_percent_of_the_mean_size": 31.3, "mean_absolute_difference_in_changes_between_members_as_percent_of_their_mean_size": 100.6}}}, {"quantity": "the wurtzite phase's thickness coupling kt², in %", "methods_and_checks": ["DFT, for one domain at 0 K, from structures that the learned potential PET-MAD proposed. Each functional has its own relaxations. Against measurements, the coupling of stress-free cells in r²SCAN+rVV10 had errors of −4 to +94% (7 values) in AlN and its alloys."], "members": [{"member": "B", "r²SCAN+rVV10": 31.0, "r²SCAN": 29.2, "PBEsol": 36.4, "LDA": 38.6}, {"member": "Y", "r²SCAN+rVV10": 30.7, "r²SCAN": 29.0, "PBEsol": 37.1, "LDA": 39.0}, {"member": "La", "r²SCAN+rVV10": 26.6, "r²SCAN": 25.3, "PBEsol": 31.3, "LDA": 32.5}, {"member": "Ga", "r²SCAN+rVV10": 28.7, "r²SCAN": 27.0, "PBEsol": 33.3, "LDA": 34.9}], "agreement": {"margin": 0.15, "all methods": {"on_each_member's_sign": {"agree": 4, "disagree": 0}, "on_each_pair's_order": {"agree": 5, "disagree": 1}}, "r²SCAN against r²SCAN+rVV10": {"on_each_member's_sign": {"agree": 4, "disagree": 0}, "on_each_pair's_order": {"agree": 6, "disagree": 0}, "mean_difference": -1.62, "mean_absolute_difference_as_percent_of_the_mean_size": 5.6, "mean_absolute_difference_in_changes_between_members_as_percent_of_their_mean_size": 9.9}, "PBEsol against r²SCAN+rVV10": {"on_each_member's_sign": {"agree": 4, "disagree": 0}, "on_each_pair's_order": {"agree": 5, "disagree": 1}, "mean_difference": 5.27, "mean_absolute_difference_as_percent_of_the_mean_size": 18.0, "mean_absolute_difference_in_changes_between_members_as_percent_of_their_mean_size": 40.1}, "LDA against r²SCAN+rVV10": {"on_each_member's_sign": {"agree": 4, "disagree": 0}, "on_each_pair's_order": {"agree": 5, "disagree": 1}, "mean_difference": 7.0, "mean_absolute_difference_as_percent_of_the_mean_size": 23.9, "mean_absolute_difference_in_changes_between_members_as_percent_of_their_mean_size": 56.6}}}, {"quantity": "the wurtzite phase's C33, in GPa", "methods_and_checks": ["DFT, for one domain at 0 K, from structures that the learned potential PET-MAD proposed. Each functional has its own relaxations. Against measurements, the stiffness of stress-free cells in r²SCAN+rVV10 had errors of −16 to +14% (19 values) in AlN and its alloys."], "members": [{"member": "B", "r²SCAN+rVV10": 177.0, "r²SCAN": 180.0, "PBEsol": 150.0, "LDA": 152.0}, {"member": "Y", "r²SCAN+rVV10": 168.0, "r²SCAN": 171.0, "PBEsol": 140.0, "LDA": 143.0}, {"member": "La", "r²SCAN+rVV10": 178.0, "r²SCAN": 179.0, "PBEsol": 154.0, "LDA": 159.0}, {"member": "Ga", "r²SCAN+rVV10": 185.0, "r²SCAN": 188.0, "PBEsol": 159.0, "LDA": 163.0}], "agreement": {"margin": 1.5, "all methods": {"on_each_member's_sign": {"agree": 4, "disagree": 0}, "on_each_pair's_order": {"agree": 5, "disagree": 0, "too_close_to_tell": 1}}, "r²SCAN against r²SCAN+rVV10": {"on_each_member's_sign": {"agree": 4, "disagree": 0}, "on_each_pair's_order": {"agree": 5, "disagree": 0, "too_close_to_tell": 1}, "mean_difference": 2.5, "mean_absolute_difference_as_percent_of_the_mean_size": 1.4, "mean_absolute_difference_in_changes_between_members_as_percent_of_their_mean_size": 11.5}, "PBEsol against r²SCAN+rVV10": {"on_each_member's_sign": {"agree": 4, "disagree": 0}, "on_each_pair's_order": {"agree": 5, "disagree": 0, "too_close_to_tell": 1}, "mean_difference": -26.2, "mean_absolute_difference_as_percent_of_the_mean_size": 14.8, "mean_absolute_difference_in_changes_between_members_as_percent_of_their_mean_size": 25.0}, "LDA against r²SCAN+rVV10": {"on_each_member's_sign": {"agree": 4, "disagree": 0}, "on_each_pair's_order": {"agree": 5, "disagree": 0, "too_close_to_tell": 1}, "mean_difference": -22.8, "mean_absolute_difference_as_percent_of_the_mean_size": 12.9, "mean_absolute_difference_in_changes_between_members_as_percent_of_their_mean_size": 40.4}}}]}